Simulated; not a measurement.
{"formula": "K2ScNp3O12", "space_group": "C2/m", "property": "altermagnetism and spin splitting", "method": {"name": "r²SCAN+U (U = 1 eV on Np)", "program": "dft", "known_error": "Its classing of a given order agreed with a second analysis for all 137 antiferromagnets in our tests, and r²SCAN overstated the largest splitting by 40% in the one metal that we set against photoemission (Yang et al., arXiv:2405.12575)."}, "notes": ["These values belong to the calculated collinear order, which may well not be the real one, and another order would have others.", "The remaining notes are on the crystal's structure and ground state.", "The moments on neptunium are the spins alone, without the orbital moment, which opposes the spin and is usually as large or larger. The real moments on neptunium, and their order, may be quite different, or they may vanish.", "With spin–orbit coupling a gap in r²SCAN+U is usually too narrow, so it needn't be nearer the real one than the gap without.", "r²SCAN+U can choose the wrong magnetic order, or give one to a crystal that really has none.", "With a U, an order of the f orbitals can distort a crystal far more than it really does."], "structure": {"cell": {"a": 12.749, "b": 7.864, "c": 7.565, "beta": 121.8}, "sites": [["K", "4i", 0.3507, 0, 0.6755], ["Sc", "2a", 0, 0, 0], ["Np", "2c", 0, 0, 0.5], ["Np", "4e", 0.25, 0.25, 0], ["O", "4i", 0.0623, 0, 0.3175], ["O", "4i", 0.3202, 0, 0.0574], ["O", "8j", 0.1275, 0.183, 0.6752], ["O", "8j", 0.1282, 0.1926, 0.0655]], "relaxed_in": "r²SCAN+U (U = 1 eV on Np)", "starting_structure": "a calculated one from the Alexandria database"}, "values": {"is_altermagnet": true, "largest_spin_moment_within_a_sphere_μB": 0.96, "wave_type": "d", "mean_splitting_in_the_top_1_eV_of_filled_states_eV": 0.02, "mean_splitting_in_the_bottom_1_eV_of_empty_states_eV": 0.022, "largest_splitting_in_those_filled_states_eV": 0.092, "is_clearly_below_other_sorts_of_order": false, "best_other_order_less_best_altermagnet_meV_per_magnetic_atom": -0.1}, "ground_state": {"method": "r²SCAN+U", "program": "dft", "energy_above_hull_meV_per_atom": 92, "magnetic_order": "antiferromagnetic"}, "notes_on_the_results": {"notes": ["In the calculated order, spins are opposed in all of the Np2–Np2 pairs at 3.93 Å. An element's sites are numbered as they come in the structure. The real crystal's pattern can be another.", "It is an altermagnet, of d-wave type. No translation or inversion takes one spin's atoms to the other's, but a twofold rotation does. So the two spins' bands are split, with a sign that changes across two surfaces through Γ. Of the orders that were searched, the best that isn't an altermagnet lies within 0.5 meV per magnetic atom of it, which is too close to rank. That compares the best order of each sort on the structure and k-points of the search's rougher runs, and so leaves out what each gains by relaxing. An order that alternates from cell to cell is no altermagnet. For each of the 5 distinct ways to double the cell, the one that is most like this order was also run, with no atom moved from this order's own relaxed structure. The lowest of those, which alternates across the (2 0 −1) planes, lies within 0.5 meV per magnetic atom of it, which is too close to rank. The energy that is given for the best other order counts the lowest of the doubled cells too.", "The splittings leave out spin–orbit coupling, and are between each band and the same band of the other spin at its k-point. A mean splitting is over a mesh of 251 k-points that is skewed to keep off the planes where symmetry allows no splitting. The largest splitting found in the top 1 eV of the filled states is 0.092 eV, between −0.31 and −0.22 eV from the valence top, at a point near k = (0.15, 0.27, 0.01). Bands are paired in order of energy, which understates a splitting where they cross. Here k is in the reciprocal axes of the conventional cell.", "Its class and wave type belong to the distorted crystal, and can be others in space group R-3m, with which the relaxation began.", "The remaining notes are on the crystal's structure and ground state.", "The crystal's relaxation began in space group R-3m with 18 atoms in the primitive cell, and didn't keep that symmetry."]}, "run_times": {"this_property": ["r²SCAN+U single point with band energies (18 atoms, 5×5×5 k-mesh, bands at 125 k-points, spin-polarised): 2.2 min on 16 vCPUs (Intel Xeon).", "r²SCAN+U single point, 6 runs (spin-polarised): from 57 s to 2.6 min (both of those: 36 atoms, 32 k-points) on 16 vCPUs (Intel Xeon), summing to 11 min.", "Together these used 3.4 vCPU-hours."]}}